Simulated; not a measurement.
{"material": "amorphous SiO₂/largely crystalline HfO₂ with an oxide layer of 75% Pb and 25% Ta", "family": "dipole layers between amorphous silica and largely crystalline hafnia", "design": {"dopant": "Pb", "codopant": "Ta", "share": 25}, "added_cations_1e14_per_cm2": {"Pb": 5.44, "Ta": 1.81}, "method": "Learned potentials made this structure. NEP89 quenched the two films, and PET-MAD relaxed them, and then, with every mass set to 25 u, melted the middle of the stack at 5000 K, held it at 3200 K for 4.5 ps, cooled it to 1400 K in 9 ps and then to 100 K, and relaxed it. r²SCAN at 500 eV (PAW, Γ point, dipole correction) then relaxed it for up to 12 steps, towards 0.12 eV/Å. Atoms tagged 0 stayed where the potentials put them, and those tagged 2 moved as one body. The undoped stacks' and crystalline oxides' values were calculated beforehand in the DFT code, with the same PAW files. A threshold shift is the vacuum step of a blank, which is the same stack with a layer of HfO₂, less this stack's.", "check_against_measurements": "This method missed its check: for six elements, differences between mean shifts were 0.32 V off, where 0.25 was allowed and predicting no change gives 0.44. That supports a large change's direction, and not its size. The other quantities are unchecked. No measured shift was compared for Pb.", "limits": "There is no silicon channel, gate metal or fixed charge, and the layer was put at the interface by hand. The potentials have no explicit long-range electrostatics. PET-MAD's energies favour large dipoles more than r²SCAN's do, so it probably exaggerates differences between layers. The slab's free faces can set its gap. The melt's height is fixed by an assumed volume for each oxide, which the added thickness mostly repeats.", "note": "This is one small glass. Its step scatters from glass to glass by 0.6 to 1.2 V, depending on the layer, so only the mean of many is a prediction. A state's shares are as the DFT code divides it among the atoms, and another division would give other shares.", "zero_of_the_shifts": "The blank only adds HfO₂ to HfO₂, which should shift nothing, yet its vacuum step lies 0.26 ± 0.05 V from that of the stack with no layer, for an unknown cause. So the zero of these shifts is unsure by about that much, and those from the blank were mostly more negative than the measured ones.", "threshold_shift_of_all_cells_V": {"mean": -0.718, "standard_error": 0.073, "cells": 128, "mean_from_the_stack_with_no_layer": -0.453}, "r2SCAN": {"vacuum_step_hafnia_less_silica_eV": -1.411, "slab_gap_eV": 2.839, "highest_filled_state_shares": {"O": 0.72, "Si": 0.03, "Hf": 0.0, "Ta": 0.0, "Pb": 0.24}, "lowest_empty_state_shares": {"O": 0.31, "Si": 0.01, "Hf": 0.02, "Ta": 0.02, "Pb": 0.64}, "threshold_shift_V": 0.309, "largest_force_left_eV_per_angstrom": 0.459, "dopants": {"Pb": {"effective_coordination_number": 2.99, "oxygen_bond_angstrom": 2.286, "share_of_its_oxygens_on_Si": 0.62, "share_of_its_oxygens_on_Hf": 0.23}, "Ta": {"effective_coordination_number": 4.63, "oxygen_bond_angstrom": 1.924, "share_of_its_oxygens_on_Si": 0.0, "share_of_its_oxygens_on_Hf": 0.8}}, "Si_O_Si_bridges": 44, "oxygens_on_one_Si": 8, "O_O_bonds": 0}, "structure_from_the_learned_potentials": {"cell_angstrom": [10.5, 10.5, 30.0], "elements": "O Si O Si O O Si Si O Si O Si O O O O Si O O O O Si Si O O O Si O O O O O Si O O O O Si O O O O Si O O Si Si Si O O O Si O O Si O O O O O O Si Si O O O O O Si Si Si Si O O O O O Hf O Hf O Hf O O O O Hf O O O Hf O O O Hf Hf O O O O O Hf O O O Hf O O O O O Hf Hf Hf Hf Hf Hf O O Hf O O O O Hf Hf O Hf O O Hf O Hf O O O O Hf Hf Hf O O O O O Ta O Pb Pb O O Ta Pb O O Pb O O Pb Pb O O O", "tags": "1100011110000011101010000110011010101000100101000000110010011111111111001212111211112212122112111112212212221221121221222122121222221111221212111111111111111111111", "positions_angstrom": [[3.388, 10.093, 12.915], [6.848, 2.179, 13.477], [5.775, 4.204, 5.722], [0.482, 7.724, 6.365], [7.397, 4.171, 7.732], [2.997, 3.723, 10.115], [6.75, 1.089, 10.839], [2.511, 8.644, 12.84], [6.747, 3.678, 12.762], [7.151, 4.893, 6.285], [1.87, 5.605, 8.6], [2.647, 4.184, 8.611], [4.549, 8.046, 6.623], [10.038, 4.964, 7.596], [6.915, 2.346, 9.811], [6.934, 5.049, 10.401], [6.419, 6.54, 9.997], [0.224, 9.252, 5.82], [7.687, 7.589, 9.77], [6.677, 8.81, 7.736], [7.537, 1.296, 12.262], [1.114, 0.074, 6.273], [10.056, 5.0, 5.965], [2.691, 8.866, 8.526], [0.391, 0.531, 7.641], [10.495, 6.28, 12.744], [2.124, 3.037, 11.281], [0.072, 7.45, 7.94], [1.223, 1.496, 5.492], [10.367, 5.838, 10.176], [10.368, 0.483, 12.453], [8.544, 4.627, 5.461], [2.294, 9.4, 9.997], [0.797, 4.043, 5.485], [3.042, 2.135, 12.266], [3.434, 2.932, 5.776], [6.944, 10.149, 10.111], [5.918, 7.465, 7.254], [4.088, 4.281, 7.875], [10.306, 6.548, 5.483], [3.204, 7.442, 13.626], [8.363, 1.619, 7.826], [0.286, 5.98, 8.621], [1.097, 2.051, 10.588], [2.669, 10.062, 6.326], [7.646, 4.658, 11.836], [9.507, 0.617, 8.449], [7.537, 9.067, 9.081], [5.611, 6.534, 8.546], [2.092, 7.518, 6.313], [8.942, 9.605, 8.553], [4.738, 3.371, 6.679], [1.31, 4.234, 12.003], [9.423, 1.132, 9.984], [7.131, 2.637, 8.216], [1.788, 3.089, 7.738], [9.171, 4.114, 11.683], [5.706, 2.26, 7.449], [6.842, 6.506, 6.317], [7.618, 8.647, 12.851], [5.235, 1.096, 11.346], [0.168, 0.791, 10.948], [6.742, 7.329, 12.755], [5.742, 7.142, 11.379], [5.844, 6.939, 14.038], [2.437, 8.316, 11.212], [3.199, 0.18, 10.36], [0.774, 9.948, 10.167], [3.76, 0.736, 11.776], [10.47, 5.105, 11.664], [1.808, 2.898, 6.101], [3.081, 8.616, 6.961], [8.117, 6.324, 18.472], [2.039, 9.08, 24.535], [9.122, 5.652, 20.797], [5.539, 9.078, 24.531], [7.566, 8.423, 20.42], [0.601, 6.685, 20.437], [0.154, 5.976, 18.592], [3.79, 2.68, 24.097], [2.336, 2.701, 20.835], [3.712, 1.226, 20.258], [0.525, 3.364, 19.03], [5.346, 7.483, 19.544], [3.792, 4.15, 22.706], [7.292, 4.148, 22.716], [3.772, 4.205, 20.316], [2.048, 6.637, 24.48], [2.213, 7.96, 20.17], [0.289, 4.153, 22.719], [7.289, 2.676, 24.102], [9.496, 6.947, 15.846], [5.172, 10.342, 20.901], [9.039, 6.636, 24.487], [4.133, 8.618, 20.436], [0.594, 2.328, 17.176], [7.054, 4.874, 16.003], [4.205, 5.237, 15.834], [7.327, 3.6, 18.771], [2.043, 3.828, 24.527], [7.294, 1.423, 22.516], [8.448, 9.778, 19.453], [3.798, 6.678, 22.521], [0.282, 1.427, 22.521], [2.085, 5.364, 20.888], [5.542, 5.267, 23.004], [0.287, 9.398, 22.722], [7.292, 6.676, 22.525], [7.233, 0.825, 19.048], [3.788, 9.398, 22.715], [9.038, 3.827, 24.535], [9.256, 4.394, 19.038], [0.44, 1.891, 20.487], [3.791, 7.929, 24.108], [1.449, 9.457, 18.928], [0.289, 7.931, 24.115], [9.04, 5.268, 23.011], [1.914, 0.179, 20.85], [5.541, 1.384, 24.467], [7.29, 7.928, 24.111], [3.788, 1.423, 22.516], [10.237, 8.463, 19.657], [7.292, 9.395, 22.717], [5.541, 6.634, 24.481], [7.338, 3.166, 16.622], [0.288, 2.68, 24.105], [5.223, 2.639, 20.644], [5.54, 0.012, 22.998], [0.292, 6.679, 22.53], [9.038, 9.079, 24.539], [2.038, 0.015, 23.004], [5.537, 3.826, 24.528], [7.049, 6.575, 20.24], [2.244, 3.232, 16.403], [9.289, 0.388, 20.877], [8.618, 9.041, 17.573], [2.038, 1.388, 24.472], [9.038, 0.016, 23.005], [7.192, 2.224, 20.371], [2.043, 5.269, 23.005], [5.28, 2.666, 16.58], [9.036, 1.385, 24.478], [0.546, 0.801, 18.64], [5.54, 5.254, 20.917], [9.36, 3.341, 17.081], [9.671, 7.473, 17.57], [7.744, 2.158, 14.835], [6.07, 6.748, 16.346], [1.038, 6.662, 14.754], [3.608, 2.573, 18.694], [0.459, 1.099, 15.712], [3.863, 3.86, 17.134], [9.664, 8.302, 11.837], [0.912, 8.391, 17.327], [9.096, 2.973, 20.565], [4.059, 0.985, 15.344], [1.033, 8.739, 13.556], [7.8, 6.087, 12.565], [9.581, 10.464, 14.518], [4.248, 5.462, 13.536], [3.939, 5.109, 18.536], [5.36, 1.693, 13.868], [3.473, 9.928, 18.966]]}, "structure_after_r2SCAN": {"cell_angstrom": [10.5, 10.5, 30.0], "elements": "O Si O Si O O Si Si O Si O Si O O O O Si O O O O Si Si O O O Si O O O O O Si O O O O Si O O O O Si O O Si Si Si O O O Si O O Si O O O O O O Si Si O O O O O Si Si Si Si O O O O O Hf O Hf O Hf O O O O Hf O O O Hf O O O Hf Hf O O O O O Hf O O O Hf O O O O O Hf Hf Hf Hf Hf Hf O O Hf O O O O Hf Hf O Hf O O Hf O Hf O O O O Hf Hf Hf O O O O O Ta O Pb Pb O O Ta Pb O O Pb O O Pb Pb O O O", "tags": "1100011110000011101010000110011010101000100101000000110010011111111111001212111211112212122112111112212212221221121221222122121222221111221212111111111111111111111", "positions_angstrom": [[3.4, 10.141, 12.895], [6.847, 2.243, 13.458], [5.775, 4.204, 5.722], [0.482, 7.724, 6.365], [7.397, 4.171, 7.732], [3.035, 3.802, 10.127], [6.776, 1.108, 10.848], [2.484, 8.752, 12.807], [6.672, 3.722, 12.729], [7.151, 4.893, 6.285], [1.87, 5.605, 8.6], [2.647, 4.184, 8.611], [4.549, 8.046, 6.623], [10.038, 4.964, 7.596], [6.924, 2.358, 9.807], [6.917, 5.084, 10.418], [6.446, 6.563, 9.961], [0.224, 9.252, 5.82], [7.73, 7.577, 9.722], [6.677, 8.81, 7.736], [7.58, 1.366, 12.257], [1.114, 0.074, 6.273], [10.056, 5.0, 5.965], [2.691, 8.866, 8.526], [0.391, 0.531, 7.641], [10.482, 6.366, 12.704], [2.129, 3.103, 11.258], [0.072, 7.45, 7.94], [1.223, 1.496, 5.492], [10.339, 5.834, 10.161], [10.513, 0.667, 12.413], [8.544, 4.627, 5.461], [2.338, 9.464, 9.981], [0.797, 4.043, 5.485], [3.035, 2.182, 12.228], [3.434, 2.932, 5.776], [6.951, 10.162, 10.111], [5.918, 7.465, 7.254], [4.088, 4.281, 7.875], [10.306, 6.548, 5.483], [3.088, 7.505, 13.6], [8.363, 1.619, 7.826], [0.286, 5.98, 8.621], [1.12, 2.173, 10.456], [2.669, 10.062, 6.326], [7.6, 4.729, 11.873], [9.507, 0.617, 8.449], [7.537, 9.067, 9.081], [5.611, 6.534, 8.546], [2.092, 7.518, 6.313], [8.942, 9.605, 8.553], [4.738, 3.371, 6.679], [1.284, 4.276, 11.992], [9.429, 1.151, 9.977], [7.131, 2.637, 8.216], [1.788, 3.089, 7.738], [9.13, 4.193, 11.755], [5.706, 2.26, 7.449], [6.842, 6.506, 6.317], [7.689, 8.779, 12.674], [5.268, 1.142, 11.378], [0.234, 0.903, 10.887], [6.759, 7.508, 12.64], [5.751, 7.264, 11.278], [5.74, 7.312, 13.866], [2.438, 8.376, 11.19], [3.273, 0.224, 10.333], [0.836, 10.056, 10.119], [3.781, 0.788, 11.778], [10.445, 5.154, 11.666], [1.808, 2.898, 6.101], [3.081, 8.616, 6.961], [8.026, 7.115, 18.134], [1.924, 9.998, 24.197], [9.008, 6.523, 20.47], [5.425, 9.996, 24.193], [7.449, 9.333, 19.922], [0.456, 7.521, 20.105], [0.055, 6.766, 18.27], [3.675, 3.598, 23.759], [2.333, 3.553, 20.365], [3.579, 2.01, 19.771], [0.463, 4.143, 18.723], [5.191, 8.25, 19.308], [3.678, 5.068, 22.368], [7.177, 5.066, 22.377], [3.689, 5.106, 20.092], [1.933, 7.555, 24.141], [2.06, 8.813, 19.92], [0.174, 5.07, 22.38], [7.174, 3.594, 23.763], [9.423, 7.603, 15.535], [5.069, 11.193, 20.541], [8.924, 7.554, 24.148], [4.008, 9.41, 20.194], [0.605, 2.976, 16.911], [7.004, 5.221, 15.715], [4.205, 5.562, 15.466], [7.244, 4.41, 18.5], [1.928, 4.746, 24.189], [7.179, 2.341, 22.177], [8.467, 10.644, 19.005], [3.683, 7.596, 22.182], [0.167, 2.344, 22.182], [1.982, 6.238, 20.568], [5.427, 6.185, 22.665], [0.172, 10.316, 22.383], [7.178, 7.594, 22.186], [7.324, 1.753, 18.431], [3.673, 10.316, 22.376], [8.923, 4.745, 24.197], [9.182, 5.158, 18.666], [0.326, 2.718, 20.142], [3.676, 8.847, 23.769], [1.355, 10.249, 18.6], [0.174, 8.849, 23.776], [8.925, 6.186, 22.672], [1.795, 1.056, 20.496], [5.426, 2.302, 24.129], [7.175, 8.846, 23.773], [3.674, 2.341, 22.177], [10.119, 9.294, 19.345], [7.177, 10.313, 22.378], [5.426, 7.552, 24.142], [7.31, 3.558, 16.485], [0.173, 3.598, 23.767], [5.046, 3.422, 19.946], [5.426, 0.93, 22.66], [0.177, 7.597, 22.191], [8.923, 9.997, 24.201], [1.923, 0.933, 22.666], [5.422, 4.744, 24.189], [6.996, 7.453, 19.899], [1.981, 4.101, 15.924], [8.984, 1.313, 20.555], [8.557, 9.819, 17.141], [1.923, 2.306, 24.133], [8.923, 0.933, 22.666], [7.148, 2.976, 19.966], [1.928, 6.186, 22.667], [5.218, 3.061, 16.421], [8.921, 2.303, 24.14], [0.2, 1.477, 18.437], [5.466, 6.078, 20.596], [9.321, 3.949, 16.84], [9.581, 8.23, 17.209], [7.737, 2.36, 14.816], [5.967, 7.067, 16.108], [0.996, 6.798, 14.695], [2.975, 2.699, 17.897], [0.506, 1.587, 15.614], [3.664, 4.26, 16.733], [9.753, 8.433, 11.791], [0.829, 9.137, 17.039], [8.997, 3.826, 20.237], [4.426, 1.056, 15.653], [0.998, 8.872, 13.482], [7.689, 6.158, 12.611], [9.671, 10.79, 14.486], [4.275, 5.696, 13.211], [3.759, 5.468, 18.158], [5.417, 1.644, 13.895], [3.382, 10.597, 18.646]]}, "run_times": ["melt and quench of 2 cells with the learned potential PET-MAD, 64 runs (163 atoms): 2,686 to 6,185 s each on 4 vCPUs (AMD EPYC).", "r²SCAN relaxation, 128 runs (163 atoms): 104 to 767 s each on 16 vCPUs (AMD EPYC, Intel Xeon).", "HSE06 single point, 4 runs (163 atoms): 394 to 766 s each on 16 vCPUs (AMD EPYC, Intel Xeon)."]}